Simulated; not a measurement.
{"formula": "Ni2Cu5Zn2", "space_group": "Cm", "property": "plasma frequency and Fermi velocity", "method": {"name": "r²SCAN", "program": "The DFT code and BoltzTraP2 26.3.1", "known_error": "In our tests on 28 metals, its plasma frequencies missed the measured ones by 13% in the median and were mostly too high, most of all in the magnets Fe and FeSn, at 1.7 and 2.6 times the measured."}, "notes": ["BoltzTraP2 interpolated the bands from 4466 irreducible k-points. The sums over the Fermi surface are at 300 K, without spin–orbit coupling. The plasma frequency is Drude's, unscreened. All electrons are taken to have one mean free path λ, which isn't calculated. Correlations that make electrons heavier are left out."], "structure": {"cell": {"a": 8.019, "b": 3.569, "c": 7.652, "beta": 108.59}, "sites": [["Ni", "2a", 0, 0, 0], ["Ni", "2a", 0.0017, 0, 0.3315], ["Cu", "2a", 0.0028, 0, 0.664], ["Cu", "2a", 0.3347, 0, 0.1117], ["Cu", "2a", 0.3373, 0, 0.4431], ["Cu", "2a", 0.6672, 0, 0.552], ["Cu", "2a", 0.6686, 0, 0.8904], ["Zn", "2a", 0.3373, 0, 0.7804], ["Zn", "2a", 0.6657, 0, 0.2209]], "relaxed_in": "r²SCAN", "starting_structure": "a calculated one from the Alexandria database"}, "values": {"plasma_frequency_eV": 6.42, "rms_fermi_velocity_1e5_m_per_s": 7.12, "resistivity_times_mean_free_path_1e-16_ohm_m2": 8.74, "lowest_plasma_frequency_eV": 5.35, "highest_plasma_frequency_eV": 7.13, "resistivity_times_mean_free_path_along_best_axis_1e-16_ohm_m2": 7.34, "resistivity_times_mean_free_path_along_worst_axis_1e-16_ohm_m2": 11.8}, "ground_state": {"method": "r²SCAN", "program": "dft", "energy_above_hull_meV_per_atom": 38, "magnetic_order": "none"}, "notes_on_the_results": {"notes": ["The plasma frequency is 7.13 eV at 3° from the normal to the bc plane, 6.65 along b and 5.35 at 3° from c, with a root mean square of 6.42. On their own k-mesh, these sums have 0.36 states per eV and atom at the Fermi level.", "The resistivity times λ is 7.34 × 10⁻¹⁶ Ω m² at 3° from the normal to the bc plane, 8.18 along b and 11.8 at 3° from c, with a harmonic mean of 8.74."]}, "run_times": {"this_property": ["r²SCAN single point with band energies, 12 runs (9 atoms, 480 k-points): from 15 s (bands at 198 k-points) to 44 s (bands at 893 k-points) on 16 vCPUs (AMD EPYC), summing to 6.3 min.", "BoltzTraP2, band interpolation and Boltzmann transport, 3 runs (9 atoms, 5 bands): from 11 s (198 irreducible k-points) to 18 s (1,528 irreducible k-points) on 4 vCPUs (AMD EPYC), summing to 40 s.", "BoltzTraP2, band interpolation and Boltzmann transport (9 atoms, 5 bands, 4,466 irreducible k-points): 52 s on 32 vCPUs (AMD EPYC).", "Together these used 2.2 vCPU-hours."]}}